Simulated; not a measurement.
{"formula": "Bi2Te2Se0.467S0.533", "space_group": "R-3m", "property": "random alloy", "of": {"alloy": "Bi2Te2Se1-xSx", "x": 0.533}, "method": {"name": "r²SCAN+rVV10 on a special quasirandom cell of 75 atoms, at 0 K and without the entropy of mixing; the gap is HSE06's without spin–orbit coupling, self-consistent on one k-point, plus what a dense mesh adds in the end members, and with degenerate band edges averaged", "program": "The DFT code, and icet 4.0 for the arrangement", "known_error": "In our tests on 56 compounds of Tl, Pb or Bi, HSE06 without spin–orbit coupling missed the measured gap by 0.5 eV on average, and was usually too wide; in 15 alloys, mostly of tetrahedral semiconductors, its bowing was 0.2 eV off on average."}, "notes": ["The cell has only 15 shared sites, so it is a rough stand-in for a random alloy.", "The distances are means over each shared site's 6 nearest atoms.", "Our list of phases has no other structure of this formula, so none was compared."], "values": {"band_gap_eV": 0.72, "band_gap_with_spin_orbit_eV": null, "gap_type": "direct", "valence_top_at": "Γ", "conduction_bottom_at": "Γ", "bowing_at_this_x_eV": 0.1, "end_members_gaps_in_this_structure_eV": {"Bi2Te2Se": 0.71, "Bi2Te2S": 0.78}, "mixing_energy_meV_per_atom": 2.0, "interaction_parameter_eV_per_shared_site": 0.04, "formation_energy_eV_per_atom": -0.341, "density_g_per_cm3": 7.46, "volume_Å3_per_atom": 32.38, "volume_above_vegards_law_percent": -0.2, "mean_nearest_neighbour_distances_Å": {"Bi–Se": 3.08, "Bi–S": 3.02}}, "structure": {"cell": {"a": 4.279, "c": 30.63}, "sites": [["Bi", "6c", 0, 0, 0.3916], ["Te", "6c", 0, 0, 0.2174], [{"Se": 0.467, "S": 0.533}, "3a", 0, 0, 0]], "relaxed_in": "r²SCAN+rVV10", "starting_structure": "one between the relaxed Bi2Te2Se and Bi2Te2S, both begun in the structure of Bi2Te2Se, which is a calculated one from the Materials Project"}, "ground_state": {"method": "r²SCAN+rVV10", "program": "dft", "energy_above_hull_meV_per_atom": 2}, "notes_on_the_results": {"notes": ["The gap with spin–orbit coupling has no value, since the coupling may have inverted r²SCAN+rVV10's bands, whose gap is 0.54 eV without it. Taken as it stands, the coupling's change of −0.29 eV would give 0.43 eV.", "The structure is the supercell's average, in Bi2Te2Se's symmetry, and the atoms lie up to 0.07 Å from its sites. A learned potential took the relaxation's first steps, and DFT finished it.", "The formation energy is relative to rhombohedral Bi, trigonal Te, orthorhombic S₈ and trigonal Se."]}, "run_times": {"this_property": ["r²SCAN+rVV10 single point, 5 runs (5 atoms): from 4 s (64 k-points, spin-polarised) to 9 s (120 k-points) on 4 vCPUs (AMD EPYC), summing to 32 s.", "r²SCAN+rVV10 relaxation, 2 runs (5 atoms, 121 k-points, 7 steps): 9 to 13 s each on 4 vCPUs (AMD EPYC).", "r²SCAN+rVV10 relaxation, 3 runs: from 5 s (5 atoms, 338 k-points, 5 steps) to 2.3 min (75 atoms, 2×2×2 k-mesh, 6 steps) on 16 vCPUs (AMD EPYC), summing to 2.5 min.", "r²SCAN+rVV10 single point with band energies, 6 runs (5 atoms): from 6 s (169 k-points, bands at 3 k-points) to 12 s (147 k-points, bands at 88 k-points) on 4 vCPUs (AMD EPYC), summing to 50 s.", "r²SCAN+rVV10 single point with band energies (75 atoms, 1 k-point, bands at 4 k-points): 37 s on 16 vCPUs (AMD EPYC).", "r²SCAN+rVV10+SOC single point with band energies, 3 runs (5 atoms): from 7 s (100 k-points, bands at 9 k-points) to 13 s (15 k-points, bands at 4 k-points) on 4 vCPUs (AMD EPYC), summing to 32 s.", "r²SCAN+rVV10+SOC single point with band energies, 2 runs: 6 s (5 atoms, 100 k-points, with a search for the band edges over many further k-points) and 87 s (75 atoms, 1 k-point, bands at 1 k-point) on 16 vCPUs (AMD EPYC).", "The learned potential PET-MAD, first guess at the structure, which DFT may not use (5 atoms): 16 s on 4 vCPUs (AMD EPYC).", "The learned potential PET-MAD, relaxations of the shaken end members, with the choice of their supercell (75 atoms): 84 s on 4 vCPUs (AMD EPYC).", "HSE06 single point with band energies, 4 runs (5 atoms, bands at 4 k-points): from 17 s (15 k-points) to 26 s (100 k-points) on 16 vCPUs (AMD EPYC), summing to 86 s.", "icet and the learned potential PET-MAD, search for a special quasirandom structure, and its relaxation to start DFT from (75 atoms): 79 s on 4 vCPUs (AMD EPYC).", "HSE06 single point with unfolded bands (75 atoms, 1 k-point, bands at 2 k-points): 18 min on 32 vCPUs (AMD EPYC).", "Together these used 11 vCPU-hours.", "Of these, the runs added for a random alloy's supercell (methods run: r²SCAN+rVV10, a learned potential, HSE06, r²SCAN+rVV10+SOC) used 11 vCPU-hours.", "A calculation may also rest on runs that weren't added for it.", "Its runs, timed or not, include those on its pure end members."]}}